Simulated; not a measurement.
{"formula": "Rb2PtC2", "space_group": "P-3m1", "property": "surface energy and band edges", "of": {"face": "(1 1 -2 0)", "termination": "Rb2PtC2, with Rb2PtC2 at 2.70 Å beneath it as cut"}, "method": {"name": "r²SCAN on a slab, with HSE06 for the band edges that are marked so", "program": "dft", "known_error": "In our tests on ten faces, ionisation energies were on average 0.4 eV off in HSE06 and 0.8 in r²SCAN, and up to 1.1 and 1.7 too low (MgO), and seven faces' affinities 0.3 and 0.4 eV off on average, and up to 0.9 and 1.2; the surface energy is untested."}, "notes": ["The band edges are the crystal's own, and leave out the face's states in the gap.", "The cut breaks 16.4 Rb–C (3.16 to 3.59 Å) bonds per nm², for the two new faces together.", "The slab is bare and stoichiometric. A learned potential (PET-OMat) chose its cut and starting positions, from which r²SCAN relaxed it, with its middle held. A reconstruction may have been missed.", "The remaining notes are on the crystal's structure and ground state.", "In an intermetallic compound, boride, carbide or silicide of a transition metal, the gap in r²SCAN can be too wide as well as too narrow.", "With spin–orbit coupling a gap in r²SCAN is usually too narrow, so it needn't be nearer the real one than the gap without."], "caution": "Some of these results are doubtful; see the notes after them.", "structure": {"cell": {"a": 5.397, "c": 5.207}, "sites": [["Rb", "2d", "1/3", "2/3", 0.281], ["Pt", "1a", 0, 0, 0], ["C", "2c", 0, 0, 0.3784]], "relaxed_in": "r²SCAN", "starting_structure": "a measured one from the Crystallography Open Database", "slab": {"atoms": 40, "thickness_A": 21.6, "surface_cell": {"a": 5.21, "b": 9.35, "gamma": 90.0}}}, "values": {"surface_energy_J_per_m2": 0.38, "ionisation_energy_eV": 2.56, "electron_affinity_eV": 1.32, "ionisation_energy_hse06_eV": 2.96, "electron_affinity_hse06_eV": 1.17, "gap_at_face_eV": 0.76, "filled_surface_states_above_valence_top_eV": 0.48, "tensile_surface_stress_averaged_over_directions_N_per_m": 0.0, "outer_atoms_move_out_from_slab_middle_A": {"Rb": 0.03, "Pt": -0.22, "C": -0.21}}, "ground_state": {"method": "r²SCAN", "program": "dft", "energy_above_hull_meV_per_atom": 0, "magnetic_order": "none"}, "notes_on_the_results": {"notes": ["The final run, on a finer mesh than the relaxation's, leaves forces of up to 0.16 eV/Å, so the moves are rough.", "The values leave out spin–orbit coupling, which takes the crystal's gap from 1.24 to 0.92 eV, and can move both band edges."]}, "run_times": {"this_property": ["The learned potential PET-OMat, first guess at the structure, which DFT may not use (5 atoms): 12 s on 4 vCPUs (AMD EPYC).", "The learned potential PET-OMat, screening and relaxations of candidate slabs, 3 runs (at most 128 atoms): from 53 s (1 face) to 3.2 min (12 faces) on 16 vCPUs (AMD EPYC), summing to 5.2 min.", "r²SCAN relaxation in a fixed cell, 6 runs (cell with vacuum): from 16 s (15 atoms, 12 k-points, 5 steps) to 45 s (45 atoms, 10 k-points, 6 steps) on 16 vCPUs (AMD EPYC), summing to 2.7 min.", "r²SCAN single point, 7 runs: from 10 s (5 atoms, 96 k-points) to 28 s (30 atoms, 8 k-points, cell with vacuum) on 4 vCPUs (AMD EPYC), summing to 2.2 min.", "r²SCAN single point, 5 runs (cell with vacuum): from 12 s (30 atoms, 18 k-points) to 32 s (45 atoms, 12 k-points) on 16 vCPUs (AMD EPYC), summing to 1.7 min.", "r²SCAN single point with band energies, 3 runs (cell with vacuum): from 21 s (25 atoms, 16 k-points, bands at 28 k-points) to 66 s (45 atoms, 12 k-points, bands at 22 k-points) on 16 vCPUs (AMD EPYC), summing to 2.5 min.", "r²SCAN single point with band energies, 2 runs (5 atoms, bands at 1 k-point): 5 s (5×5×5 k-mesh) and 5 s (4×4×4 k-mesh) on 4 vCPUs (AMD EPYC).", "HSE06 single point with band energies (5 atoms, 5×5×5 k-mesh, bands at 7 k-points): 11 s on 16 vCPUs (AMD EPYC).", "HSE06 single point, 3 runs (cell with vacuum): from 17 s (15 atoms, 9 k-points) to 2.0 min (30 atoms, 8 k-points) on 16 vCPUs (AMD EPYC), summing to 3.2 min.", "Together these used 4.3 vCPU-hours.", "These runs were for 3 cuts of its faces together."]}}